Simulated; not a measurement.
{"stack": "amorphous HfO₂ between TaN(001) electrodes", "model": "The clean cell has 301 atoms and an area of 126 Å², with sides of 11.2 and 11.2 Å. It repeats the electrode and the oxide with no vacuum, so it's a shorted capacitor with two interfaces, whose outer planes of metal are 18.6 Å apart. The electrode is 5 atomic planes of stoichiometric rock-salt TaN(001). It has r²SCAN's lattice. The oxide has its exact formula, with no further oxygen for the electrode. So thin a glass lies partly in layers along the electrodes. The learned potential PET-MAD melted the oxide and cooled it over 19 ps to its bulk's density, with springs that kept the electrode whole and the layers from mixing. r²SCAN took the lowest of 3 such stacks, moved oxygen between its faces and its middle to let out a frozen charge, tried 28 local disturbances on it (none of the last round lowered it by over 0.06 eV), and relaxed its atoms and period. It is one model, and a real interface has many structures. A barrier comes from a straight line through the oxide's inner potentials, extended towards the metal, though in a glass they can bend. ", "method": "Plane-wave PAW DFT, with waves that fade out about a cutoff of 510 eV and end at 561, a shifted 2×2×1 k-mesh and 0.2 eV of Gaussian smearing, extrapolated to none. The meta-GGA r²SCAN relaxed all the atoms. The screened hybrid HSE06, the meta-GGA LAK and the GGA PBEsol are single points on its structures. Each functional's last run had a search for lower electronic states, and a free spin unless a note says otherwise. A hybrid gives the oxide the widest gap of these, and is the least suited to the metal. The edges of amorphous HfO₂ are the mean highest filled and lowest empty levels of 6 bulk cells of about 110 atoms. They lie in its bands' tails, lack spin–orbit coupling, and in HSE06 scatter by 0.10 and 0.05 eV. Learned potentials quenched those cells, which were picked from more for a low energy and a wide gap, and DFT relaxed them. The edges are lined up by the potential at the oxide's inner atoms, and followed along its slope to 2 Å from the metal's outer plane.", "known_errors": "Against 10 measured barriers for electrons, in stacks with stoichiometric interfaces, HSE06 was 1.34 eV off on average (42% of their size), mostly too low. That failed our check, as it did no better between like cases than predicting no change. Against 8 measured barriers for electrons, in stacks with oxidised interfaces, HSE06 was 0.80 eV off on average (25% of their size), mostly too low. That failed our check, as it did no better between like cases than predicting no change. A defect's shift of the barrier had the measured sign in 9 of 9 cases in HSE06, as a median over sites, though 7 of those medians were under 0.1 eV. No formation energy or size of a shift was checked.", "barriers_from_the_fermi_level_eV": {"interface 1": {"electrons": {"HSE06": 1.29, "LAK": 0.94, "r²SCAN": 0.92, "PBEsol": 0.73}, "holes": {"HSE06": 4.27, "LAK": 3.64, "r²SCAN": 3.52, "PBEsol": 3.16}}, "interface 2": {"electrons": {"HSE06": 1.11, "LAK": 0.76, "r²SCAN": 0.78, "PBEsol": 0.62}, "holes": {"HSE06": 4.45, "LAK": 3.82, "r²SCAN": 3.67, "PBEsol": 3.28}}}, "rise_of_an_electron's_energy_towards_interface_2_eV_per_nm": {"HSE06": {"amorphous HfO₂": -0.12}, "LAK": {"amorphous HfO₂": -0.12}, "r²SCAN": {"amorphous HfO₂": -0.1}, "PBEsol": {"amorphous HfO₂": -0.08}}, "bader_electrons_gained_by_the_electrode_per_nm2_of_interface": {"HSE06": -1.07, "LAK": -1.11, "r²SCAN": -1.08, "PBEsol": -1.05}, "states_at_the_fermi_level_per_eV_and_oxide_atom_by_distance_from_interface_1": {"HSE06": {"3 Å": 0.032, "5 Å": 0.004, "7 Å": 0.0, "9 Å": 0.0, "12 Å": 0.0, "14 Å": 0.0, "16 Å": 0.016}, "LAK": {"3 Å": 0.049, "5 Å": 0.011, "7 Å": 0.0, "9 Å": 0.0, "12 Å": 0.0, "14 Å": 0.001, "16 Å": 0.022}, "r²SCAN": {"3 Å": 0.066, "5 Å": 0.021, "7 Å": 0.001, "9 Å": 0.0, "12 Å": 0.0, "14 Å": 0.001, "16 Å": 0.024}, "PBEsol": {"3 Å": 0.094, "5 Å": 0.034, "7 Å": 0.003, "9 Å": 0.0, "12 Å": 0.0, "14 Å": 0.002, "16 Å": 0.033}}, "bonds_from_the_electrode_to_the_oxide_in_r²SCAN": {"interface 1": {"N–Hf": {"per_nm2": 5.6, "mean_angstrom": 2.27}, "Ta–O": {"per_nm2": 9.6, "mean_angstrom": 2.13}}, "interface 2": {"N–Hf": {"per_nm2": 6.4, "mean_angstrom": 2.25}, "Ta–O": {"per_nm2": 9.6, "mean_angstrom": 2.14}}}, "structure_in_r²SCAN": {"lattice_angstrom": [[11.209, 0.0, 0.0], [0.0, 11.209, 0.0], [0.093, 0.467, 27.596]], "atoms_angstrom": ["N 10.26 8.92 -0.87", "N 10.98 4.52 0.03", "N 8.42 6.27 0.06", "N 5.79 8.03 0.14", "Ta 10.53 6.93 0.06", "Ta 8.23 8.52 0.05", "N 11.93 0.25 0.19", "N 9.31 1.94 0.20", "N 6.57 3.68 -0.91", "N 4.13 5.31 -0.09", "N 1.51 7.05 -0.26", "Ta 11.56 2.37 0.22", "Ta 8.60 4.01 -0.00", "Ta 6.35 5.62 0.07", "Ta 3.56 7.52 0.20", "N 7.59 -0.58 0.18", "N 4.94 1.18 -0.68", "N 2.53 2.77 -0.20", "Ta 9.78 -0.32 0.07", "Ta 7.05 1.60 0.03", "Ta 4.71 3.13 0.13", "Ta 1.97 4.80 0.16", "N 3.29 -1.46 0.25", "Ta 5.38 -0.80 0.18", "Ta 2.99 0.72 0.15", "Ta 1.00 -1.89 0.07", "N 10.61 6.72 2.25", "N 7.95 8.32 2.06", "Ta 10.13 8.90 2.20", "N 11.40 2.32 2.33", "N 8.89 4.21 2.08", "N 6.19 5.84 2.19", "N 3.69 7.67 2.42", "Ta 10.96 4.54 2.45", "Ta 8.39 6.24 2.26", "Ta 5.85 8.00 2.44", "N 9.66 -0.00 2.23", "N 7.14 1.46 2.42", "N 4.52 3.32 2.31", "N 1.84 5.07 2.42", "Ta 11.80 0.09 2.40", "Ta 9.16 2.13 2.32", "Ta 6.72 3.68 2.16", "Ta 3.97 5.47 2.08", "Ta 1.58 7.20 2.03", "N 5.54 -1.04 2.26", "N 2.71 0.79 2.27", "Ta 7.68 -0.74 2.38", "Ta 4.98 1.14 2.18", "Ta 2.32 2.92 2.13", "N 1.21 -1.96 2.30", "Ta 3.35 -1.33 2.45", "N 10.14 8.77 4.57", "N 11.11 4.64 4.73", "N 8.39 6.30 4.59", "N 5.83 8.13 4.73", "Ta 10.51 6.62 4.43", "Ta 7.96 8.48 4.29", "N 11.90 0.45 4.58", "N 9.26 1.87 4.52", "N 6.73 3.81 4.37", "N 4.18 5.33 4.31", "N 1.51 7.21 4.38", "Ta 11.36 2.58 4.43", "Ta 8.94 4.14 4.37", "Ta 6.25 6.00 4.39", "Ta 3.76 7.47 4.57", "N 7.56 -0.57 4.64", "N 4.93 1.15 4.42", "N 2.37 2.87 4.48", "Ta 9.84 -0.28 4.43", "Ta 7.07 1.59 4.68", "Ta 4.63 3.26 4.65", "Ta 2.06 5.11 4.61", "N 3.21 -1.61 4.66", "Ta 5.34 -1.01 4.45", "Ta 2.84 0.55 4.42", "Ta 1.04 -1.78 4.50", "N 10.63 6.71 6.66", "N 8.01 8.39 6.36", "Ta 10.02 8.83 6.97", "N 11.34 2.33 6.62", "N 8.77 4.26 6.59", "N 6.25 5.79 6.63", "N 3.69 7.79 6.74", "Ta 10.90 4.51 6.98", "Ta 8.39 6.40 6.99", "Ta 5.93 8.03 6.89", "N 9.74 -0.16 6.66", "N 7.23 1.29 6.81", "N 4.41 3.42 6.75", "N 1.86 4.87 6.69", "Ta 12.00 0.19 6.78", "Ta 9.18 2.09 6.70", "Ta 6.72 3.60 6.66", "Ta 4.01 5.57 6.62", "Ta 1.63 7.04 6.68", "N 5.36 -0.96 6.69", "N 2.93 0.82 6.58", "Ta 7.60 -0.85 7.03", "Ta 5.06 1.26 6.70", "Ta 2.25 2.78 6.93", "N 0.97 -2.05 6.62", "Ta 3.10 -1.32 6.80", "N 10.09 8.91 9.32", "N 11.13 4.71 9.25", "N 8.43 6.27 9.27", "N 5.95 8.02 9.67", "Ta 10.54 6.81 8.92", "Ta 8.00 8.46 9.24", "N 11.86 0.33 8.99", "N 9.27 1.95 8.86", "N 6.78 3.82 8.86", "N 4.12 5.46 8.84", "N 1.59 7.24 8.82", "Ta 11.43 2.51 8.87", "Ta 9.00 4.12 8.93", "Ta 6.25 5.98 8.87", "Ta 3.93 7.64 8.88", "N 7.58 -0.51 9.18", "N 4.94 1.02 8.90", "N 2.46 2.95 9.14", "Ta 9.80 -0.18 8.86", "Ta 7.01 1.70 8.88", "Ta 4.69 3.21 8.82", "Ta 1.98 5.17 8.81", "N 3.20 -1.46 9.00", "Ta 5.44 -1.18 8.91", "Ta 2.78 0.74 8.83", "Ta 0.98 -1.90 8.81", "O 11.99 4.98 15.74", "O 7.51 -3.89 12.85", "Hf 2.79 6.40 12.47", "O 12.90 0.89 16.91", "O 9.04 -2.51 15.70", "O -1.84 5.31 15.59", "O 8.82 5.59 18.45", "O 5.45 3.93 20.61", "O 8.93 12.90 13.25", "O 5.51 -0.63 25.69", "O 10.40 -0.41 20.36", "Hf 4.96 1.62 19.31", "Hf 4.20 5.77 25.41", "O 20.80 0.71 18.07", "Hf 10.46 7.31 22.76", "O 4.14 5.70 17.20", "O 4.73 6.16 12.81", "O 7.03 2.08 15.33", "O 9.12 -6.77 25.57", "O 10.76 7.00 25.66", "O 14.33 2.19 20.09", "O 14.11 3.07 22.79", "O 3.72 7.82 25.61", "Hf 6.01 5.47 16.54", "Hf 11.08 5.05 25.26", "O 5.75 1.41 17.29", "Hf 9.57 9.75 24.82", "O 10.62 -5.20 21.03", "O 12.88 7.65 20.87", "O -0.02 3.77 23.65", "O 11.26 -0.67 12.80", "Hf 4.87 2.42 15.68", "O 13.00 1.87 13.06", "Hf 5.35 -7.00 12.83", "Hf 8.36 5.94 11.51", "Hf 7.80 1.84 17.37", "Hf 2.43 3.00 11.37", "O 2.02 5.17 25.57", "O 10.79 8.73 18.53", "O 15.55 -0.16 18.72", "O 0.58 7.59 16.03", "O 13.48 4.69 18.58", "O 11.59 2.84 25.75", "O 1.67 -1.33 25.56", "O 0.01 -2.33 23.88", "O 5.64 8.87 18.27", "O 12.00 1.59 19.59", "Hf 11.99 -1.59 20.51", "O -2.79 3.56 21.07", "O 15.33 3.07 17.91", "O -0.75 6.83 11.08", "O 6.83 1.44 10.89", "Hf 5.01 1.04 11.79", "Hf 7.16 1.89 21.82", "Hf 10.86 1.26 16.54", "Hf 10.49 9.94 14.59", "O 6.36 5.74 11.01", "O 14.02 2.69 15.37", "Hf 16.80 10.24 22.14", "O 5.92 -2.66 23.45", "O 7.06 3.87 17.29", "O 3.67 -3.50 10.98", "O 4.62 3.11 11.08", "Hf 12.49 -5.56 20.14", "O 10.23 -2.68 21.11", "Hf 11.14 4.68 11.64", "O 6.19 5.79 18.74", "O 8.38 0.72 20.77", "O 6.42 -0.01 12.83", "O 9.85 0.49 25.61", "Hf 14.74 8.86 14.60", "O 7.33 -6.92 13.11", "O 15.44 -0.08 23.42", "O 4.23 3.76 24.88", "O -0.61 8.16 13.51", "Hf 13.58 11.86 14.70", "O 8.69 2.69 23.41", "O 13.67 -2.86 12.96", "O 7.40 10.92 17.75", "Hf 12.52 9.22 17.09", "Hf 7.52 4.29 19.35", "O 9.73 0.01 11.02", "Hf 7.29 -2.78 14.51", "O 5.62 6.87 21.52", "O 8.22 8.30 18.66", "Hf 2.27 2.92 24.81", "O 5.54 12.05 21.09", "O 5.84 2.60 23.27", "O 7.12 1.89 25.49", "O 3.02 0.77 10.96", "Hf 2.19 6.18 16.71", "Hf 4.24 5.05 19.23", "O 10.66 2.04 21.83", "O 3.90 6.02 23.38", "Hf 7.24 6.89 22.70", "O 9.22 3.13 18.64", "Hf 8.92 3.70 14.16", "O 9.43 2.77 16.05", "O 9.09 0.12 15.65", "Hf 10.39 1.69 24.04", "O 0.30 2.55 10.99", "Hf 5.73 7.67 11.75", "O 8.65 10.00 13.29", "O 12.00 -4.84 23.63", "O 1.91 -1.21 18.94", "O 4.22 0.44 15.58", "Hf 8.87 -1.04 21.66", "O 11.57 3.02 17.43", "Hf 14.92 -2.27 18.89", "Hf 2.11 2.44 18.21", "O 13.86 -2.54 23.31", "O 0.05 5.91 18.46", "O 12.90 -0.25 21.76", "Hf 1.59 1.96 21.52", "O 6.12 -4.66 25.56", "O 8.01 -4.55 20.77", "O 7.18 0.07 22.89", "Hf 1.51 -3.33 25.01", "Hf 4.59 4.25 22.55", "O 3.39 -0.48 13.25", "Hf 7.62 0.48 14.33", "O -0.28 -0.89 16.63", "O 6.71 -4.14 15.77", "O 3.19 5.34 21.04", "O 9.17 5.76 23.15", "O 5.05 10.15 11.03", "O 5.33 4.33 15.02", "O 0.16 12.13 14.64", "O 0.75 3.93 20.97", "O 12.19 5.73 13.30", "O 2.00 5.18 10.92", "O 17.80 -1.06 15.35", "Hf 5.46 10.58 17.02", "O -1.56 5.46 13.12", "Hf 10.47 8.98 11.57", "Hf 3.56 -3.80 21.84", "O 14.26 -4.29 15.03", "O 14.29 1.17 25.37", "Hf 7.77 -0.40 11.32", "O 14.39 4.27 13.04", "O 4.97 2.21 13.49", "Hf 3.00 -1.44 11.46", "O 9.85 -0.15 23.19", "Hf 10.79 6.48 14.62", "O 7.84 9.00 25.63", "O 12.88 9.91 15.11", "O 4.21 7.10 19.61", "O 7.08 9.27 21.01", "O 4.21 9.22 20.96", "Hf 12.76 3.76 14.11", "Hf 7.39 3.76 24.70", "Hf 6.45 -3.50 19.73", "O 12.42 1.34 23.66", "Hf 10.84 1.32 12.54", "Hf 10.11 4.19 22.03", "O 6.94 13.48 19.32", "Hf 2.33 -0.51 23.81", "O 3.62 9.29 16.70", "Hf 5.25 1.21 24.89", "O 8.71 8.45 23.18", "O 9.15 4.13 10.98", "O 5.32 8.59 13.63", "O 1.12 9.27 10.85", "O 13.45 7.61 18.07", "O 10.82 3.32 13.44", "Hf 5.84 -2.61 25.48", "Hf 9.99 1.58 19.91", "O 6.49 5.06 23.33", "Hf 9.73 7.16 19.40", "Hf 10.15 4.50 17.30", "Hf 9.06 -1.43 17.48"]}, "run_times": ["relaxation with r²SCAN (301 atoms): 140 s on 32 vCPUs (AMD EPYC).", "single point with r²SCAN (301 atoms): 1,139 s on 32 vCPUs (AMD EPYC).", "single point with HSE06 (301 atoms): 314 s on one H200.", "single point with LAK (301 atoms): 1,322 s on 32 vCPUs (AMD EPYC).", "single point with PBEsol (301 atoms): 747 s on 32 vCPUs (AMD EPYC)."]}